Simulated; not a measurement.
{"formula": "K3GdF6", "space_group": "P2_1/c", "property": "relaxed structure and ground state", "method": {"name": "BLYP", "program": "dft", "in_general": "The crystal is relaxed with density functional theory in a plane-wave PAW code, using BLYP, a GGA functional, with spin. DFT starts from a learned potential's guess (PET-MAD or PET-OMat) where that lies near the starting structure, and from the starting structure too where the guess goes far. A few collinear magnetic orders are tried wherever a moment survives, and the relaxation keeps the starting symmetry unless such an order lowers it. All this is at 0 K, for perfectly ordered crystals, without zero-point energy, spin–orbit coupling, a Hubbard U or long-range dispersion forces."}, "notes": ["This is the lowest state found from eight collinear starts."], "caution": "Some of these results are doubtful; see the notes after them.", "values": {"volume_Å3_per_atom": 20.43, "density_g_per_cm3": 3.16, "formation_energy_eV_per_atom": -3.429, "band_gap_eV": 4.44, "least_direct_gap_eV": 5.19, "magnetic_order": "ferromagnetic", "net_spin_moment_μB_per_formula_unit": 7.0, "largest_atomic_spin_moment_μB": 6.79}, "structure": {"cell": {"a": 6.5, "b": 6.733, "c": 11.284, "beta": 124.17}, "sites": [["K", "2a", 0, 0, 0], ["K", "4e", 0.2238, 0.0483, 0.7389], ["Gd", "2d", 0.5, 0, 0.5], ["F", "4e", 0.169, 0.1765, 0.4531], ["F", "4e", 0.2495, 0.7302, 0.42], ["F", "4e", 0.3955, 0.0694, 0.2769]], "relaxed_in": "BLYP", "starting_structure": "a calculated one from the Materials Project", "before_relaxation": {"space_group": "P2_1/c", "cell": {"a": 6.321, "b": 6.611, "c": 10.834, "beta": 124}, "sites": [["K", "2a", 0, 0, 0], ["K", "4e", 0.2217, 0.0571, 0.7424], ["Gd", "2d", 0.5, 0, 0.5], ["F", "4e", 0.1635, 0.1791, 0.448], ["F", "4e", 0.2471, 0.7288, 0.4207], ["F", "4e", 0.3966, 0.0674, 0.2717]]}}, "notes_on_the_results": {"notes": ["Relaxed K₃GdF₆: space group P2_1/c, 20 atoms in the primitive cell, 20.43 Å³ per atom, 3.16 g/cm³", "Neighbours: K1 has 6 F (2 at 2.62, 2 at 2.74 and 2 at 2.75 Å) [KF₆ octahedron, angles 82 to 98°]. K2 has 7 F at 2.70 to 3.22 Å [1 more F at 3.64 Å]. Gd has 6 F (2 at 2.25 and 4 at 2.26 Å) [GdF₆ octahedron]. F1 has 1 Gd at 2.25 Å and 4 K (2 at 2.62 to 2.70 and 2 at 3.16 to 3.22 Å). F2 has 1 Gd at 2.26 Å and 3 K (1 at 2.71, 1 at 2.74 and 1 at 2.95 Å). F3 has 1 Gd at 2.26 Å and 3 K (1 at 2.70, 1 at 2.74 and 1 at 2.75 Å). The shortest K–K distance is 3.77 Å and K–Gd 3.90 Å.", "Formation energy: −3.429 eV per atom, from bcc K (space group Im-3m), hcp Gd (space group P6_3/mmc, antiferromagnetic in BLYP, unlike the real metal) and F₂ molecules.", "Magnetism: undecided, since the lowest states are too close to rank with confidence. One has opposed spins and no net moment, and the results here are for another, which is ferromagnetic, with a net moment of 7.00 μB per formula unit (μ₀M = 0.399 T). The moments within atomic spheres, whose radii are about 0.4 of each atom's shortest bond and so grow with it, are Gd 6.79 μB.", "Band gap (BLYP): 4.44 eV, from the top of the valence bands at Γ in the majority spin to the bottom of the conduction bands at the zone-boundary point k = (0.5, 0, 0) in the other. The least direct gap within one spin is 5.19 eV, at the zone-boundary point k = (0.5, 0, 0). Here k is in the reciprocal axes of the conventional cell."]}, "run_times": {"this_calculation": ["BLYP single point, 11 runs (spin-polarised): from 24 s (20 atoms, 18 k-points, light settings) to 72 s (40 atoms, 12 k-points, light settings) on 4 vCPUs (Intel Xeon), summing to 8.1 min.", "BLYP single point, 3 runs (spin-polarised): from 11 s (40 atoms, 12 k-points, light settings) to 28 s (20 atoms, 96 k-points) on 16 vCPUs (AMD EPYC), summing to 56 s.", "BLYP relaxation (20 atoms, 24 k-points, spin-polarised, 7 steps): 16 s on 16 vCPUs (AMD EPYC).", "BLYP single point with band energies, 2 runs (20 atoms, 96 k-points, spin-polarised): 29 s (bands at 43 k-points) and 37 s (bands at 80 k-points) on 16 vCPUs (AMD EPYC).", "Together these used 69 vCPU-minutes."]}}